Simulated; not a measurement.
{"reaction": "MnCp(CO)2(NCMe) → MnCp(CO)2 + MeCN", "what": "Loss of NCMe from (acetonitrile)dicarbonyl(cyclopentadienyl)manganese as a neutral molecule, in the gas", "ligands": {"Cp": "cyclopentadienyl", "CO": "carbonyl", "NCMe": "acetonitrile"}, "about": "Each species is calculated as one uncharged molecule in vacuum, in its lowest form found, whatever its form in a real solid, liquid or vapour. Molecules are chosen to fill series, and some have never been made.", "series": ["Loss of L from MnCp(CO)2L as a neutral molecule, in the gas"], "method": {"program": "The DFT code, in Gaussian basis sets, with all electrons and scalar relativity (X2C).", "structures": "Shapes, conformers and spins were searched with the learned potential OrbMol-v2. The lowest few of each spin were then relaxed in PBE0-D3(BJ), which also gave the harmonic vibrations. That used x2c-TZVPPall on C and H, and the energies' basis on other atoms.", "energies": "Single points on those structures, each with a search for lower electronic states, in x2c-TZVPPall (quadruple zeta from K on) with added diffuse functions, and with no counterpoise correction. Open shells are unrestricted, and so is a singlet where that lowers it. Each species has the spin that is lowest in ωB97M-V, which is the main method. ωB97M(2) is a double hybrid. Its second-order term can fail badly for a partly filled d shell, above all in the first row.", "CCSD(T)": "On restricted Hartree–Fock orbitals, in x2c-TZVPPall, plus MP2's change on going to x2c-QZVPPall with added diffuse functions. Hf to Hg instead have cc-pwCVTZ-PP and cc-pwCVQZ-PP, with core potentials. The valence is correlated, with any shells just under it, and the rest is frozen. It isn't extrapolated to a complete basis.", "thermal_terms": "An ideal gas at 1 bar, of rigid rotors with PBE0-D3(BJ)'s unscaled harmonic vibrations. The entropy of modes under about 100 cm⁻¹ is damped by Grimme's formula. Only one conformer counts, so entropies and free energies of floppy molecules are rough. All the methods share these terms, and the spin–orbit shift.", "charges_and_bond_orders": "Intrinsic charges and spin populations come from the DFT code's own form of intrinsic atomic orbitals, and bond orders are Wiberg–Mayer indices in similar orbitals.", "spin_orbit_coupling": "Only degenerate radicals' first-order lowering is counted, from their PBE0 orbitals, or for a free atom from the DFT code's built-in PBE atom."}, "check_against_measurements": "On 25 measured binding enthalpies of neutral ligands (mostly CO on transition metals, and amines and ethers on group 13), ωB97M-V is off by a mean of 13 kJ/mol (12%), and misses the marks that were set beforehand. Its changes between like molecules are 52% off, and 23 of the 27 clear ones have the right sign. The other methods' mean errors are PBE0-D3(BJ) 14% (a miss), r²SCAN-D4 17% (a miss), ωB97M(2) 27% (a miss), CCSD(T) 9.9% on 18. CCSD(T)'s leaves out 2 cases with a free Cu atom or opposed spins, withheld by a rule made after this check showed that such values can be far off.", "check_of_the_search": "Of 139 random reactions that were searched again, with 2.5 times the effort and other random starts, 0 of 263 species and 2 of 32 saddles came out over 4 kJ/mol lower. The largest fall in a barrier was 41 kJ/mol (13%). The reaction enthalpies moved by a mean of 0.1 kJ/mol (0.04%). That leaves out 1 whose repeat hadn't ended.", "doubts": ["Some of these results are doubtful; see the notes after them."], "products_less_reactants": {"enthalpy_at_298_K_kJ_per_mol": {"ωB97M-V": 100.6, "PBE0-D3(BJ)": 106.6, "r²SCAN-D4": 137.7, "ωB97M(2)": 206.0, "CCSD(T)": 141.6}, "agreement": "The 5 values agree on its sign. They span 105 kJ/mol, or 105% of ωB97M-V's.", "its_parts_kJ_per_mol": {"ωB97M-V electronic energy": 109.6, "spin–orbit shift": 0.0, "PBE0-D3(BJ) zero-point energy": -10.3, "heating to 298 K": 1.3}, "PBE0-D3(BJ)_entropy_at_298_K_J_per_mol_K": 172, "ωB97M-V_Gibbs_energy_at_1_bar_kJ_per_mol": {"298 K": 49, "500 K": 13, "700 K": -24}, "D3(BJ)_dispersion's_part_of_PBE0's_value_kJ_per_mol": 13.6}, "the_broken_bond_in_PBE0-D3(BJ)": {"ligand": "NCMe", "distances_Å": {"Mn–N": 1.901}, "bond_order": 0.5, "relaxed_force_constant_N_per_m": 190, "ligand's_intrinsic_charge_e": 0.07, "ligand's_Bader_charge_e": -0.06, "electronic_energy_to_part_the_unrelaxed_fragments_kJ_per_mol": 157, "their_relaxation_afterwards_kJ_per_mol": {"the rest": -42, "the ligand": 0}}, "ceilings_on_the_rate": {"method": "A rough ceiling, as no path was searched: the equilibrium constant, times the rate at which the two products would rejoin if every collision of hard spheres 5 Å across did so, and at most kT/h. A barrier to rejoining, a change of spin or the need to line up makes the real rate lower, perhaps by powers of ten. It's the forward rate alone, in the high-pressure limit, so a small molecule at a reactor's pressure can be far slower, and a surface far faster. The rates aren't checked against measurements, and an error of 10 kJ/mol changes one 8-fold at 300 °C. The methods share their entropies, whose error can be tenfold too, and isn't in the spread.", "200 °C": {"log10_of_the_rate_per_s": {"ωB97M-V": 7.9, "PBE0-D3(BJ)": 7.2, "r²SCAN-D4": 3.8, "ωB97M(2)": -3.7, "CCSD(T)": 3.4}, "spread_across_methods_in_powers_of_ten": 11.6, "in_ωB97M-V": {"set_by": "the products' parting", "ΔH_kJ_per_mol": 99, "log10_of_the_prefactor_of_exp(−ΔH/RT)_per_s": 18.8}}, "300 °C": {"log10_of_the_rate_per_s": {"ωB97M-V": 9.8, "PBE0-D3(BJ)": 9.3, "r²SCAN-D4": 6.5, "ωB97M(2)": 0.2, "CCSD(T)": 6.1}, "spread_across_methods_in_powers_of_ten": 9.6, "in_ωB97M-V": {"set_by": "the products' parting", "ΔH_kJ_per_mol": 98, "log10_of_the_prefactor_of_exp(−ΔH/RT)_per_s": 18.8}}, "400 °C": {"log10_of_the_rate_per_s": {"ωB97M-V": 11.2, "PBE0-D3(BJ)": 10.7, "r²SCAN-D4": 8.3, "ωB97M(2)": 3.0, "CCSD(T)": 8.0}, "spread_across_methods_in_powers_of_ten": 8.2, "in_ωB97M-V": {"set_by": "the products' parting", "ΔH_kJ_per_mol": 97, "log10_of_the_prefactor_of_exp(−ΔH/RT)_per_s": 18.7}}}, "species": [{"species": "MnCp(CO)2(NCMe)", "name": "(acetonitrile)dicarbonyl(cyclopentadienyl)manganese", "formula": "C9H8MnNO2", "spin": "singlet", "spins_tried": ["singlet", "triplet", "quintet"], "starts_relaxed": {"by the learned potential": 44, "by DFT, until clearly higher": 4}, "in_PBE0-D3(BJ)": {"bonds_to_the_centre": [{"ligand": "Cp", "count": 1, "binds": "by 5 of its 5 possible donor atoms", "distances_Å": {"Mn–C": [2.111, 2.113, 2.145, 2.147, 2.155]}, "sum_of_those_bonds'_orders": 1.27, "ligand's_intrinsic_charge_e": -0.37}, {"ligand": "CO", "count": 2, "distances_Å": {"Mn–C": 1.768}, "bond_order": 1.08, "relaxed_force_constant_N_per_m": 332, "ligand's_intrinsic_charge_e": -0.16}, {"ligand": "NCMe", "count": 1, "distances_Å": {"Mn–N": 1.901}, "bond_order": 0.5, "relaxed_force_constant_N_per_m": 190, "ligand's_intrinsic_charge_e": 0.07}], "angles_degrees": {"C–Mn–C": [92], "C–Mn–Cp": [123], "C–Mn–N": [93, 94], "Cp–Mn–N": [123]}, "centre's_charge_e": {"intrinsic": 0.62, "Bader": 1.01}, "dipole_moment_D": 5.76, "highest_filled_level_eV": -5.52, "orbital_gap_eV": 4.95, "zero_point_energy_kJ_per_mol": 395.4, "entropy_at_298_K_J_per_mol_K": 482, "strongest_harmonic_infrared_bands_[cm⁻¹,km/mol]": [[616, 74], [648, 70], [2017, 1101], [2067, 969], [2385, 148]], "atoms_Å": "Mn 0.000 0.000 0.000; C 1.706 0.558 1.194; C 1.907 -0.732 0.660; C 1.873 -0.615 -0.761; C 1.654 0.741 -1.083; C 1.549 1.478 0.133; H 1.631 0.795 2.244; H 2.063 -1.639 1.222; H 1.999 -1.420 -1.467; H 1.581 1.150 -2.078; H 1.389 2.540 0.225; C -1.107 0.836 -1.096; O -1.780 1.387 -1.848; C -0.715 -1.573 -0.374; O -1.128 -2.611 -0.650; C -2.636 0.674 3.579; C -1.779 0.456 2.436; N -1.111 0.280 1.518; H -3.286 1.532 3.406; H -3.256 -0.206 3.756; H -2.036 0.863 4.470"}}, {"species": "MnCp(CO)2", "name": "dicarbonyl(cyclopentadienyl)manganese", "formula": "C7H5MnO2", "spin": "triplet", "⟨S²⟩_in_ωB97M-V": 2.038, "spins_tried": ["singlet", "triplet", "quintet"], "electronic_energies_of_other_low_spins_over_this_one_kJ_per_mol": {"broken-symmetry singlet (a mixture of spins, with ⟨S²⟩ = 0.27 in ωB97M-V)": {"ωB97M-V": 22.6, "PBE0-D3(BJ)": 28.7, "r²SCAN-D4": 14.8, "ωB97M(2)": -17.4}}, "starts_relaxed": {"by the learned potential": 78, "by DFT, until clearly higher": 3}, "in_PBE0-D3(BJ)": {"bonds_to_the_centre": [{"ligand": "Cp", "count": 1, "binds": "by 5 of its 5 possible donor atoms", "distances_Å": {"Mn–C": [2.129, 2.13, 2.175, 2.175, 2.177]}, "sum_of_those_bonds'_orders": 1.15, "ligand's_intrinsic_charge_e": -0.43}, {"ligand": "CO", "count": 1, "distances_Å": {"Mn–C": 1.814}, "bond_order": 0.99, "relaxed_force_constant_N_per_m": 247, "ligand's_intrinsic_charge_e": -0.15}, {"ligand": "CO", "count": 1, "distances_Å": {"Mn–C": 1.826}, "bond_order": 0.97, "relaxed_force_constant_N_per_m": 238, "ligand's_intrinsic_charge_e": -0.15}], "angles_degrees": {"C–Mn–C": [102], "C–Mn–Cp": [128, 129]}, "centre's_charge_e": {"intrinsic": 0.73, "Bader": 0.96}, "centre's_intrinsic_spin_population": 1.99, "dipole_moment_D": 2.12, "highest_filled_level_eV": -5.94, "orbital_gap_eV": 3.37, "zero_point_energy_kJ_per_mol": 265.8, "entropy_at_298_K_J_per_mol_K": 411, "strongest_harmonic_infrared_bands_[cm⁻¹,km/mol]": [[560, 95], [634, 60], [828, 60], [2018, 1912], [2112, 825]], "atoms_Å": "Mn 0.000 0.000 0.000; C -0.687 -1.581 1.326; C 0.251 -2.077 0.394; C 1.490 -1.394 0.613; C 1.300 -0.486 1.677; C -0.050 -0.577 2.096; H -1.722 -1.875 1.408; H 0.080 -2.856 -0.333; H 2.410 -1.571 0.079; H 2.036 0.197 2.072; H -0.509 0.004 2.881; C 0.334 -0.009 -1.783; O 0.580 -0.080 -2.898; C -0.917 1.564 0.215; O -1.496 2.531 0.409"}}, {"species": "MeCN", "name": "acetonitrile", "formula": "C2H3N", "smiles": "CC#N", "spin": "singlet"}], "notes_on_the_results": {"doubts": ["ωB97M-V's reaction energy is 41 kJ/mol below CCSD(T)'s 151 (both electronic), so the main value is unsure.", "The reaction energy by ωB97M(2) lies 68 kJ/mol outside the range of ωB97M-V, PBE0-D3(BJ) and r²SCAN-D4. Either side may be wrong, as where one determinant describes a species badly.", "The methods disagree on the spin of MnCp(CO)2: the broken-symmetry singlet (a mixture of spins, with ⟨S²⟩ = 0.27 in ωB97M-V) is lower in ωB97M(2). Every value is for the triplet."]}, "run_times": ["search over shapes, conformers and spins, with the learned potential OrbMol-v2, 3 runs (6 to 21 atoms): 12 to 257 s each on 4 vCPUs (AMD EPYC).", "PBE0-D3(BJ) relaxations and vibrations, in the DFT code, 2 runs (15 to 21 atoms): 1,215 to 1,637 s each on 8 vCPUs (AMD EPYC).", "single points in four functionals, with PBE0's charges and bond orders, in the DFT code, 3 runs (15 to 21 atoms): 337 to 986 s each on 8 vCPUs (AMD EPYC).", "PBE0-D3(BJ) relaxations and vibrations, in the DFT code (6 atoms): 22 s on 4 vCPUs (AMD EPYC).", "single points in four functionals, with PBE0's charges and bond orders, in the DFT code (6 atoms): 14 s on 4 vCPUs (AMD EPYC).", "CCSD(T) in a triple-zeta basis, and MP2 in a quadruple-zeta one, in the DFT code, 2 runs (15 to 21 atoms): 46 to 142 s each on one H200.", "CCSD(T) in a triple-zeta basis, and MP2 in a quadruple-zeta one, in the DFT code (6 atoms): 6 s on 4 vCPUs (AMD EPYC).", "PBE0-D3(BJ) single points of the two unrelaxed fragments, in the DFT code (15 atoms): 26 s on 8 vCPUs (AMD EPYC)."]}